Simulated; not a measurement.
{"formula": "Ba2V5O9", "space_group": "P4/mmm", "property": "Bader charges", "method": {"name": "r²SCAN+U (U = 1 eV on V), with Bader's analysis of the density", "program": "our DFT code", "known_error": "In our tests on over 100 crystals, our DFT code's and VASP's mean charges of an element differed by 0.01 e in the median, and by about 0.3 e at most, in perchlorates, where our DFT code's match a calculation with all the electrons."}, "notes": ["Sites are numbered by element in the order of the structure's list, and are given only where an element's atoms differ by 0.05 e or more.", "A Bader charge is not an oxidation state: in a salt it's usually smaller, and in an alloy it also counts how the atoms share the space.", "Our own script averages the atoms' charges, and gives any maximum of the density on a bond between two like atoms of a non-metal or metalloid to those atoms.", "Electrons between the atoms, as in an electride, count as an atom's unless the density has a maximum there.", "The remaining notes are on the crystal's structure and ground state.", "r²SCAN+U can choose the wrong magnetic order, or give one to a crystal that really has none."], "caution": "The crystal's structure or ground state is in some doubt; see the notes after the results.", "values": {"mean_charges_e": {"Ba": 1.58, "V": 1.67, "O": -1.28}, "charges_of_unlike_sites_e": {"V1": 2.2, "V2": 1.31, "V3": 1.76}, "mean_basin_volumes_Å3": {"Ba": 20.3, "V": 9.0, "O": 11.6}}, "structure": {"cell": {"a": 3.993, "c": 11.933}, "sites": [["Ba", "2g", 0, 0, 0.1613], ["V", "1c", 0.5, 0.5, 0], ["V", "2e", 0, 0.5, 0.5], ["V", "2h", 0.5, 0.5, 0.3247], ["O", "1b", 0, 0, 0.5], ["O", "2f", 0, 0.5, 0], ["O", "2h", 0.5, 0.5, 0.158], ["O", "4i", 0, 0.5, 0.3369]], "relaxed_in": "r²SCAN+U (U = 1 eV on V)", "starting_structure": "a guess, made by putting other elements into another crystal's structure, and relaxing or resizing it with learned potentials"}, "ground_state": {"method": "r²SCAN+U", "program": "our DFT code", "energy_above_hull_meV_per_atom": 106, "magnetic_order": "antiferromagnetic", "kind_of_order_is_decided_in_this_method": false}, "notes_on_the_results": {"notes": ["The remaining notes are on the crystal's structure and ground state.", "The lowest calculated mixture of competing phases rests on the fitted energy of V, with which that metal's compounds are usually off by 0.1 eV for each of its atoms, and seldom by over 0.3. Alloys and other metal-rich compounds of V are left out in r²SCAN+U, and one of them might lower the mixture.", "The magnetic order is undecided, since the states that were compared may fill their orbitals differently.", "The V ions lie on a symmetry axis and, by a rough count from the net moment, may have their d level partly filled, and no run started from a Jahn–Teller distortion that alternates from ion to ion. So r²SCAN+U could have missed a gap that needs such a distortion, or an order of the orbitals or charges.", "In its magnetic order, a distortion shifts atoms by up to 0.02 Å, which is averaged out in the structure that is given.", "The crystal comes out as a metal with its U, which suits insulators: a U favours moments, and an order of charges or orbitals that would open a gap can be missed."]}, "run_times": {"this_property": ["Our DFT code, r²SCAN+U single point with Bader charges (32 atoms, 256 k-points, spin-polarised): 1.9 min on 16 vCPUs (AMD EPYC)."]}}